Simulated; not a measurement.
{"formula": "Sr3Ru2Sn7", "space_group": "Cmmm", "property": "optical response and colour of a metal", "method": {"name": "r²SCAN", "program": "dft", "known_error": "In our tests on 21 metals, its reflectance near 633 nm missed the measured one by 4 percentage points in the median, but by 19 to 28 in copper, TiN and AuAl₂, and in an earlier test by 38 in VN."}, "notes": ["The spectrum is that of independent particles, without local fields or spin–orbit coupling. The free electrons' damping isn't calculated, but taken as 0.1 eV. The transitions between bands are smeared by 0.1 eV, and their lifetimes, which would smooth peaks and dips, are left out.", "A reflectance is a flat surface's at normal incidence, and the colour is that of its mirror reflection in daylight. They and ε are means over polarisations. The film is free-standing and has that mean ε, and the sunlight is AM1.5G. The sphere is far smaller than the wavelength, and a value for a range is a mean over photon energy.", "The lowest plasmon is taken as the first energy at which ε₁ rises through zero with an ε₂ under 2, or under 5 if that zero is sharp. The strongest peak of energy loss can lie far higher. Over 8 eV ε₁ often grazes zero, so the plasmon can be many eV wide, and another zero could have counted. Its energy hasn't been tested against measurement."], "structure": {"cell": {"a": 4.76, "b": 28.076, "c": 4.801}, "sites": [["Sr", "2a", 0, 0, 0], ["Sr", "4j", 0, 0.317, 0.5], ["Ru", "4i", 0, 0.1257, 0], ["Sn", "2c", 0.5, 0, 0.5], ["Sn", "4i", 0, 0.2179, 0], ["Sn", "4i", 0, 0.412, 0], ["Sn", "4j", 0, 0.0874, 0.5]], "relaxed_in": "r²SCAN", "starting_structure": "a calculated one from the Alexandria database"}, "values": {"unscreened_plasma_energy_of_free_electrons_eV": 3.18, "least_unscreened_plasma_energy_over_polarisations_eV": 2.18, "polarisation_of_plasmon_and_onset": "along a", "lowest_plasmon_eV": 12.83, "interband_onset_eV": null, "reflectance_percent": {"450 nm": 47, "550 nm": 46, "633 nm": 48, "650 nm": 49}, "permittivity_at_633_nm": {"ε1": -1.9, "ε2": 12}, "interband_ε2": {"0.5 eV": 62, "0.75 eV": 40, "1 eV": 38, "1.25 eV": 27, "1.5 eV": 20, "2 eV": 11, "3 eV": 12, "5 eV": 6.9}, "plasmonic_quality_−ε1/ε2_at_633_nm": 0.17, "colour_CIELAB": {"L*": 74, "a*": 0, "b*": -1, "C*": 1}, "sunlight_absorbed_by_an_opaque_piece_percent": 44, "daylight_through_a_10_nm_film_percent": 35, "width_of_hyperbolic_range_eV": 0.0, "absorption_of_a_small_sphere_in_water_um2_per_um3": {"400 to 700 nm": 18, "700 to 1350 nm": 7.2}, "mean_interband_ε2_from_800_to_2500_nm": 35}, "ground_state": {"method": "r²SCAN", "program": "dft", "energy_above_hull_meV_per_atom": 51, "magnetic_order": "none"}, "notes_on_the_results": {"notes": ["The free electrons' plasma energy is 3.18 eV (3.6 along a, 2.2 along b and 3.6 along c). The plasmon is given for light polarised along a, where the crystal conducts best. That polarisation's ε₁ first rises through zero at 1.79 eV, but with an ε₂ of 12 that is too damped to count as a plasmon. The lowest zero that is sharp, or has little loss, is the plasmon at 12.83 eV.", "For light polarised along a, the ε₂ of the transitions between bands is already over 1 at 0.3 eV, the lowest energy that is looked at, so no onset is given. A clear window, in which it stays under 1 just above the plasmon, is looked for only where the plasmon lies under 5 eV.", "At 633 nm, by axis, ε is 1.9 + 12i along a, −11 + 14i along b and 3.3 + 9.1i along c. Depending on the polarisation, it reflects 42% along a, 67% along b and 35% along c, a contrast of 32 points.", "The absorption of a small sphere of it in water has no strong, clear peak between 0.5 and 5 eV, but rises to 74 μm² per μm³ by 5 eV. The sphere's plasmon needs ε₁ near −3.5 and a small ε₂.", "From 1.78 eV to 3.16 eV, ε₁ is negative for one polarisation and positive for another, and that is the widest of several such stretches. But to count as hyperbolic it has to be larger in size than ε₂ in both, and no such range is 0.05 eV wide. Within that stretch it comes nearest at 2.20 eV, where ε is 6.5 + 13i along a, −6.5 + 13i along b and 4.4 + 10i along c."]}, "run_times": {"this_property": ["r²SCAN single point with independent-particle optics (12 atoms, 243 k-points, 196 bands, k·p interpolation between the k-points): 3.2 min on 4 vCPUs (AMD EPYC)."]}}